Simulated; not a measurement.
{"formula": "K2Mn(SO4)F3", "space_group": "Pbcn", "property": "altermagnetism and spin splitting", "method": {"name": "r²SCAN+U (U = 1.7 eV on Mn)", "program": "dft", "known_error": "Its classing of a given order agreed with a second analysis for all 137 antiferromagnets in our tests, and r²SCAN overstated the largest splitting by 40% in the one metal that we set against photoemission (Yang et al., arXiv:2405.12575)."}, "notes": ["These values belong to the calculated collinear order, which may well not be the real one, and another order would have others.", "The splittings leave out spin–orbit coupling, and are between each band and the same band of the other spin at its k-point. A mean splitting is over a mesh of 251 k-points that is skewed to keep off the planes where symmetry allows no splitting. Bands are paired in order of energy, which understates a splitting where they cross.", "The remaining notes are on the crystal's structure and ground state.", "In our tests on oxides, the gap in r²SCAN with a U missed measured ones by 0.5 eV on average, and was about as often too wide as too narrow.", "r²SCAN+U can choose the wrong magnetic order, or give one to a crystal that really has none."], "caution": "Some of these results are doubtful; see the notes after them.", "structure": {"cell": {"a": 10.744, "b": 8.431, "c": 7.282}, "sites": [["K", "8d", 0.1905, 0.3261, 0.1924], ["Mn", "4a", 0, 0, 0], ["S", "4c", 0, 0.6898, 0.25], ["O", "8d", 0.0617, 0.2046, 0.6095], ["O", "8d", 0.0976, 0.4044, 0.8363], ["F", "4c", 0, 0.1159, 0.25], ["F", "8d", 0.1625, 0.058, 0.9734]], "relaxed_in": "r²SCAN+U (U = 1.7 eV on Mn)", "starting_structure": "a measured one from the Crystallography Open Database"}, "values": {"is_altermagnet": true, "largest_spin_moment_within_a_sphere_μB": 3.26, "wave_type": "d", "mean_splitting_in_the_top_1_eV_of_filled_states_eV": 0.0, "mean_splitting_in_the_bottom_1_eV_of_empty_states_eV": 0.004, "largest_splitting_in_those_filled_states_eV": 0.004, "is_clearly_below_other_sorts_of_order": false, "best_other_order_less_best_altermagnet_meV_per_magnetic_atom": 0.0}, "ground_state": {"method": "r²SCAN+U", "program": "dft", "energy_above_hull_meV_per_atom": 0, "magnetic_order": "antiferromagnetic"}, "notes_on_the_results": {"notes": ["In the calculated order, spins are opposed in all of the Mn–Mn pairs at 3.64 Å. The real crystal's pattern can be another.", "It is an altermagnet, of d-wave type. No translation or inversion takes one spin's atoms to the other's, but a twofold rotation does. So the two spins' bands are split, with a sign that changes across two surfaces through Γ. Of the orders that were searched, the best that isn't an altermagnet lies within 0.5 meV per Mn of it, which is too close to rank. That compares the best order of each sort on the structure and k-points of the search's rougher runs, and so leaves out what each gains by relaxing. The two oppose about the same shares of the near pairs of spins, so a list of orders by those shares may show them as one. An order that alternates from cell to cell is no altermagnet. For each of the 7 distinct ways to double the cell, the one that is most like this order was also run, with no atom moved from this order's own relaxed structure. The lowest of those, which alternates across the (100) planes, lies within 0.5 meV per Mn of it, which is too close to rank. The energy that is given for the best other order counts the lowest of the doubled cells too."]}, "run_times": {"this_property": ["r²SCAN+U single point with band energies (44 atoms, 72 k-points, bands at 125 k-points, spin-polarised): 3.0 min on 16 vCPUs (Intel Xeon).", "r²SCAN+U single point, 8 runs (spin-polarised): from 43 s to 2.0 min (both of those: 88 atoms, 16 k-points) on 16 vCPUs, summing to 10 min.", "Together these used 3.5 vCPU-hours."]}}